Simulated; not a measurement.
{"formula": "BaSi2O5", "space_group": "C2/c", "property": "point defect", "of": {"defect": "Cl on O's site", "site": ["O", "8f", 0.2297, 0.0072, 0.9061]}, "method": {"name": "DD-RSH-CAM supercell at one k-point, with the atoms held where r²SCAN left them after a search in PBEsol, and corrected for its size", "program": "VASP 6.6.1, with our DFT code for the band gap and the permittivities, and pydefect 0.10.1 for the correction", "known_error": "Seventeen donors' levels were 0.19 eV from measured ones on average, but the six deeper than 0.1 eV were 0.4 off and the worst 1.7."}, "notes": ["In our tests on nine oxides of Zn, Cd or main-group metals, DD-RSH-CAM's gap was always wider than the measured one, by 0.7 eV on average. So this gap may be too wide, and levels may lie nearer one edge or both than is given.", "The remaining notes are on the crystal's structure and ground state.", "The gap in r²SCAN is typically 20 to 30% too narrow, by our tests."], "caution": "Some of these results are doubtful; see the notes after them.", "values": {"host_band_gap_eV": 9.13, "stable_charges": [1, -1], "transition_levels": [{"charges": "+1/-1", "above_valence_band_eV": 6.59, "below_conduction_band_eV": 2.54}]}, "structure": {"cell": {"a": 23.231, "b": 4.657, "c": 13.655, "beta": 97.53}, "sites": [["Ba", "4a", 0, 0, 0], ["Ba", "8f", 0.1638, 0.4523, 0.4362], ["Si", "8f", 0.0664, 0.1069, 0.7711], ["Si", "8f", 0.1022, 0.4116, 0.1504], ["Si", "8f", 0.237, 0.3758, 0.1795], ["O", "4e", 0, 0.77, 0.25], ["O", "8f", 0.0705, 0.4665, 0.5498], ["O", "8f", 0.0693, 0.1217, 0.1807], ["O", "8f", 0.0864, 0.0064, 0.3789], ["O", "8f", 0.1077, 0.3792, 0.7476], ["O", "8f", 0.1687, 0.322, 0.1355], ["O", "8f", 0.2297, 0.0072, 0.9061], ["O", "8f", 0.2369, 0.4354, 0.7806]], "relaxed_in": "r²SCAN", "starting_structure": "a measured one from the Crystallography Open Database"}, "ground_state": {"method": "r²SCAN", "program": "our DFT code", "energy_above_hull_meV_per_atom": 0, "magnetic_order": "none"}, "notes_on_the_results": {"notes": ["Charges from +1 to −1 were calculated, in a supercell of 96 atoms whose images lie 9.3 Å apart. There, at one mean-value k-point, away from Γ, VASP relaxed 13 defect structures with PBEsol, and then, with r²SCAN, the best at each charge that the defect held. A relaxation stops, often at its first step in the second functional, once it is predicted to gain under 4 meV more in the first or 8 meV in the second, and that gain is counted. One that runs out of steps may have up to 50 meV left. The size correction (after Kumagai and Oba) uses a static permittivity of 6.7 to 9.2 by axis. Of three sites it is on the one that is lowest at a charge of +1, by 1.57 and 1.95 eV in PBEsol. Its other charges were started only there, and on another site its levels may differ. Of the eight sites that O has, only three were calculated.", "VASP then ran DD-RSH-CAM on three of the defect's structures and on the perfect cell, with the atoms held. Those are the states that were stable in r²SCAN or might become so, and the hybrid hasn't tested any other charge. The valence-band top is the perfect cell's highest level, moved by r²SCAN's step from its k-point to the true top, and the gap of 9.1 eV is DD-RSH-CAM's by our DFT code. DD-RSH-CAM's share of exact exchange falls from 100% at short range to 38% at long range, which is the inverse of the crystal's electronic permittivity, and is half way between at 0.4 Å.", "As the Fermi level rises through the gap, the defect's charge goes from +1 to −1. (+1/−1) lies 6.59 eV above the valence-band top and 2.54 eV below the conduction-band bottom. It takes more than one electron at once (negative U), and there the charge 0 lies 0.42 eV higher.", "Counting from the valence-band top, the study from r²SCAN's energies, in HSE06's gap of 6.6 eV, has (+1/−1) at 4.81 eV. That puts (+1/−1) 1.76 eV below HSE06's conduction-band bottom.", "At a charge of +1, it has 1 Si at 2.08 Å and 1 Ba at 2.99 Å, where O had 1 Si at 1.58 Å and 1 Ba at 2.69 Å. At a charge of −1, it has 6 O at 2.74 to 3.29 Å, 3 Ba at 2.82 to 3.15 Å and 1 Si at 2.96 Å, where O had 1 Si at 1.58 Å, 3 Ba at 2.69 to 3.07 Å and 2 O at 3.30 to 3.46 Å (of which 1 Si is now 3.55 Å away), and lies 2.1 Å off the site.", "At a charge of −1, DD-RSH-CAM leaves a force of 1.1 eV/Å, net of any in the perfect cell, on an atom, so that state might gain up to some tenths of an eV by relaxing.", "At a charge of −1 it has moved so far that it is really an interstitial beside a vacancy. Only the nearest neighbours are listed, so longer bonds may be left out.", "Another form of this crystal is 5 meV per atom lower, so this one may be unstable to a distortion that this supercell can't hold."]}, "run_times": {"this_property": ["Our DFT code, r²SCAN DFPT permittivity and Born charges with their ground state (48 atoms, 15 k-points, further k-points of its own for the field's response): 22 s on 16 vCPUs (AMD EPYC 9R05).", "Our DFT code, RPA@r²SCAN dielectric matrix at one q-point with its ground state (48 atoms, 3 k-points, 3,055 empty bands, 100 eV screening cutoff): 7.0 min on 16 vCPUs (AMD EPYC).", "Our DFT code, DD-RSH-CAM single point (48 atoms, 10 k-points): 3.5 min on 32 vCPUs (AMD EPYC).", "Our DFT code, r²SCAN single point (48 atoms, 15 k-points): 13 s on 16 vCPUs (AMD EPYC).", "Our DFT code, HSE06 single point (48 atoms, 10 k-points): 2.6 min on 32 vCPUs (AMD EPYC).", "Our DFT code, r²SCAN single point with band energies (48 atoms, 48 k-points, bands at 4 k-points): 21 s on 16 vCPUs (AMD EPYC).", "Our DFT code, r²SCAN DFPT Γ-point phonons, permittivity and Born charges with their ground state (48 atoms, 15 k-points, further k-points of its own for the field's response): 2.3 min on 16 vCPUs (AMD EPYC).", "pydefect, finite-size charge corrections, 14 runs: 2 to 4 s each on 4 vCPUs, summing to 33 s.", "Its runs, timed or not, include those on the perfect crystal, and the semilocal search for the defect's structures."]}}